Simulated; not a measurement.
{"formula": "CaY5Ag4", "space_group": "P4/mmm", "property": "optical response and colour of a metal", "method": {"name": "r²SCAN", "program": "dft", "known_error": "In our tests on 21 metals, its reflectance near 633 nm missed the measured one by 4 percentage points in the median, but by 19 to 28 in copper, TiN and AuAl₂, and in an earlier test by 38 in VN."}, "notes": ["The spectrum is that of independent particles, without local fields or spin–orbit coupling. The free electrons' damping isn't calculated, but taken as 0.1 eV. The transitions between bands are smeared by 0.1 eV, and their lifetimes, which would smooth peaks and dips, are left out.", "A reflectance is a flat surface's at normal incidence, and the colour is that of its mirror reflection in daylight. They and ε are means over polarisations. The film is free-standing and has that mean ε, and the sunlight is AM1.5G. The sphere is far smaller than the wavelength, and a value for a range is a mean over photon energy.", "r²SCAN puts the filled d bands of Ag too high, so any transitions from them begin too low, in a true metal by some tenths of an eV.", "The lowest plasmon is taken as the first energy at which ε₁ rises through zero with an ε₂ under 2, or under 5 if that zero is sharp. The strongest peak of energy loss can lie far higher. Over 8 eV ε₁ often grazes zero, so the plasmon can be many eV wide, and another zero could have counted. Its energy hasn't been tested against measurement."], "structure": {"cell": {"a": 3.632, "c": 20.246}, "sites": [["Ca", "1a", 0, 0, 0], ["Y", "1d", 0.5, 0.5, 0.5], ["Y", "2h", 0.5, 0.5, 0.1449], ["Y", "2h", 0.5, 0.5, 0.3211], ["Ag", "2g", 0, 0, 0.2301], ["Ag", "2g", 0, 0, 0.4112]], "relaxed_in": "r²SCAN", "starting_structure": "a calculated one from the Alexandria database"}, "values": {"unscreened_plasma_energy_of_free_electrons_eV": 3.36, "least_unscreened_plasma_energy_over_polarisations_eV": 2.14, "polarisation_of_plasmon_and_onset": "across c", "lowest_plasmon_eV": 11.15, "interband_onset_eV": null, "reflectance_percent": {"450 nm": 37, "550 nm": 47, "633 nm": 58, "650 nm": 61}, "permittivity_at_633_nm": {"ε1": -5.6, "ε2": 7.1}, "interband_ε2": {"0.5 eV": 101, "0.75 eV": 44, "1 eV": 25, "1.25 eV": 17, "1.5 eV": 13, "2 eV": 6.8, "3 eV": 5.3, "5 eV": 4.2}, "plasmonic_quality_−ε1/ε2_at_633_nm": 0.79, "colour_CIELAB": {"L*": 75, "a*": 4, "b*": 12, "C*": 13}, "sunlight_absorbed_by_an_opaque_piece_percent": 39, "daylight_through_a_10_nm_film_percent": 51, "width_of_hyperbolic_range_eV": 0.0, "absorption_of_a_small_sphere_in_water_um2_per_um3": {"400 to 700 nm": 37, "700 to 1350 nm": 6.9}, "mean_interband_ε2_from_800_to_2500_nm": 33}, "ground_state": {"method": "r²SCAN", "program": "dft", "energy_above_hull_meV_per_atom": 41, "magnetic_order": "none"}, "notes_on_the_results": {"notes": ["The free electrons' plasma energy is 3.36 eV (3.8 across c and 2.1 along c). The plasmon is given for light polarised across c, where the crystal conducts best. That polarisation's ε₁ first rises through zero at 3.15 eV, but with an ε₂ of 4.9 that is too damped to count as a plasmon. With such a loss a zero counts only if its width is under a fifth of its energy, and this one's width is 1.91 eV. The lowest zero that is sharp, or has little loss, is the plasmon at 11.15 eV.", "Up to 8 eV, the mean ε₂ of the transitions between bands has local peaks of 6.5 at 4.4 eV and 6.3 at 5.9 eV. For light polarised across c, the ε₂ of the transitions between bands is already over 1 at 0.3 eV, the lowest energy that is looked at, so no onset is given. A clear window, in which it stays under 1 just above the plasmon, is looked for only where the plasmon lies under 5 eV.", "At 633 nm, depending on the polarisation, it reflects 59% across c and 57% along c, a contrast of 2 points.", "Between 0.5 and 5 eV, a small sphere of it in water absorbs with its most prominent peak at 4.76 eV, where its cross-section for each volume is 73 μm² per μm³ and ε is −0.49 + 4.7i for the polarisation that absorbs most. The sphere's plasmon needs ε₁ near −3.5 and a small ε₂.", "From 4.40 eV to 4.56 eV, ε₁ is negative for one polarisation and positive for another, and that is the widest of several such stretches. But to count as hyperbolic it has to be larger in size than ε₂ in both, and no such range is 0.05 eV wide. Within that stretch it comes nearest at 4.50 eV, where ε is −0.54 + 6.0i across c and 0.62 + 6.3i along c."]}, "run_times": {"this_property": ["r²SCAN single point with independent-particle optics (10 atoms, 288 k-points, 178 bands, k·p interpolation between the k-points): 1.8 min on 4 vCPUs (AMD EPYC)."]}}